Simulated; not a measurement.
{"formula": "BaCuSb", "space_group": "P6_3/mmc", "property": "Seebeck coefficient against doping and temperature", "of": {"carriers": "holes"}, "method": {"name": "Boltzmann equation at a constant relaxation time, on HSE06's bands with spin–orbit coupling, as our own script fitted them to its levels and r²SCAN's", "program": "The DFT code and BoltzTraP2 26.3.1", "known_error": "In our tests on five undoped semimetals at 300 K, it had the wrong sign in two, and missed the measured coefficients by 8 to 79 μV/K, while it gave another, Fe₂VAl, a false gap of about 1 eV. In later tests with the DFT code on ScAs and WSi₂, whose bands overlap by over 1 eV, it had the right signs, and missed their small coefficients by up to 7 μV/K. Our only test on a doped crystal whose bands overlap by over 0.1 eV in r²SCAN was Cu₃SbSe₄, which is really a semiconductor, and there it missed measured coefficients by up to 370 μV/K. Our checks add no k-points between the lines that a note describes, so a value can occasionally be off by several times what they show, above all where many bands cross near an edge, as in a supercell."}, "notes": ["Each mass is that of one parabolic band with as many holes and the same conductivity or Seebeck coefficient. Those are of the holes alone, and count the undoped crystal's own among them.", "The values without an axis are for grains of all orientations side by side.", "While one sign of carrier conducts, the coefficient depends on how the relaxation time changes with energy, and not on its length. The second set of values has scattering in proportion to the density of states, which in doped crystals missed measurements by more, nearly always falling short, and sometimes had the wrong sign. Among undoped semimetals it had the measured sign in CoSi, NbP, NbAs, TaAs and ScAs, but on r²SCAN's bands not in Fe₂VAl.", "Doping only moves the Fermi level in the static crystal's bands, which is crude at 10²¹ per cm³. Phonon drag and polarons are left out, and whether the crystal can be so doped or so heated isn't calculated."], "caution": "Some of these results are doubtful; see the notes after them.", "structure": {"cell": {"a": 4.572, "c": 9.517}, "sites": [["Ba", "2a", 0, 0, 0], ["Cu", "2c", "1/3", "2/3", 0.25], ["Sb", "2d", "1/3", "2/3", 0.75]], "relaxed_in": "r²SCAN+rVV10", "starting_structure": "a calculated one from the Materials Project"}, "values": {"net_doping_per_cm3": [1e+18, 1e+19, 1e+20, 1e+21], "seebeck_coefficient_microvolt_per_K": {"300 K": [21, 64, 35, null], "600 K": [17, 44, 70, null], "900 K": [16, 32, 92, null]}, "seebeck_coefficient_with_scattering_by_density_of_states_microvolt_per_K": {"300 K": [72, 46, -3, null], "600 K": [66, 58, 6, null], "900 K": [60, 56, 19, null]}, "seebeck_coefficient_by_axis_microvolt_per_K": {"a": {"300 K": [32, 67, 34, null], "600 K": [26, 50, 69, null], "900 K": [22, 37, 93, null]}, "c": {"300 K": [-60, 37, 38, null], "600 K": [-51, -8, 72, null], "900 K": [-31, -11, 85, null]}}, "conductivity_over_relaxation_time_1e18_per_ohm_m_s": {"300 K": [1.7, 2.2, 11, null], "600 K": [3.6, 3.9, 11, null], "900 K": [6.2, 6.4, 11, null]}, "conductivity_over_relaxation_time_by_axis_1e18_per_ohm_m_s": {"a": {"300 K": [2.2, 3.0, 15, null], "600 K": [4.8, 5.2, 15, null], "900 K": [8.2, 8.4, 15, null]}, "c": {"300 K": [0.57, 0.62, 3.8, null], "600 K": [1.3, 1.3, 3.7, null], "900 K": [2.3, 2.3, 3.7, null]}}, "undoped_seebeck_coefficient_microvolt_per_K": {"300 K": 14, "600 K": 14, "900 K": 14}, "undoped_seebeck_coefficient_with_scattering_by_density_of_states_microvolt_per_K": {"300 K": 74, "600 K": 67, "900 K": 60}, "undoped_seebeck_coefficient_by_axis_microvolt_per_K": {"a": {"300 K": 25, "600 K": 23, "900 K": 21}, "c": {"300 K": -71, "600 K": -56, "900 K": -33}}, "undoped_conductivity_over_relaxation_time_1e18_per_ohm_m_s": {"300 K": 1.6, "600 K": 3.6, "900 K": 6.2}, "undoped_conductivity_over_relaxation_time_by_axis_1e18_per_ohm_m_s": {"a": {"300 K": 2.2, "600 K": 4.8, "900 K": 8.1}, "c": {"300 K": 0.58, "600 K": 1.3, "900 K": 2.3}}, "undoped_carriers_of_each_sign_per_cm3": {"300 K": 6.6e+18, "600 K": 1.7e+19, "900 K": 3.6e+19}, "fermi_level_below_the_valence_band_top_eV": {"300 K": [0.07, 0.1, 0.35, null], "600 K": [0.11, 0.13, 0.33, null], "900 K": [0.16, 0.17, 0.31, null]}, "conductivity_mass_in_electron_masses": {"300 K": [0.15, 0.16, 0.25, null], "600 K": [0.18, 0.19, 0.25, null], "900 K": [0.22, 0.22, 0.27, null]}, "seebeck_mass_in_electron_masses": {"300 K": [0.16, 0.16, 0.25, null], "600 K": [0.18, 0.18, 0.26, null], "900 K": [0.22, 0.22, 0.28, null]}, "highest_power_factor_over_relaxation_time_1e10_W_per_m_K2_s": {"300 K": 1.8, "600 K": 6.6, "900 K": 13}, "doping_at_that_power_factor_per_cm3": {"300 K": 2e+20, "600 K": 3e+20, "900 K": 3e+20}, "seebeck_coefficient_at_that_power_factor_microvolt_per_K": {"300 K": 28, "600 K": 53, "900 K": 72}, "overlap_of_these_bands_eV": 0.03}, "ground_state": {"method": "r²SCAN+rVV10", "program": "dft", "energy_above_hull_meV_per_atom": 0, "magnetic_order": "none"}, "notes_on_the_results": {"notes": ["The bands are r²SCAN's, corrected by a fit to HSE06's own levels at 40 k-points. Near the edges the fit misses a point that is left out of it by about 7 meV, on average.", "The bands have an overlap of 0.03 eV, against an overlap of 0.29 eV in r²SCAN with spin–orbit coupling. A narrow gap or an overlap can change much with the method, and these results with it.", "Within 0.3 eV of their top, the valence bands have maxima at Γ (one valley).", "The sums count the calculated bands' states within 1.2 eV of the band edges, with BoltzTraP2's limit on the Fermi function's argument (fd._FD_XMAX) set to 60. For the second set, our script finds the mean squared velocity at each energy in bins of 0.005 meV, on up to eight randomly shifted k-meshes.", "BoltzTraP2 interpolated the bands from 289 k-points that symmetry leaves distinct, and misses further points near the edges by about 1 meV. The crystal's lattice planes lie up to 9.5 Å apart, so each k-point near a band edge was put on a line of 16 across the zone, at right angles to those planes. As a check, the sums were repeated with lines of half as many, and with a Fourier series that is smoother from one line to the next, and on a coarser mesh of the interpolated bands, each time with other random shifts. That changes the given tables of Seebeck coefficients and conductivities by 2% or less, with a coefficient's size taken as at least 86 μV/K and at most 500.", "If the real crystal has a gap, even HSE06 may leave it too narrow or closed, since the structure was relaxed without one, which can move the bonds that set it.", "The undoped crystal's own electrons and holes change the coefficient by 10 μV/K or more up to 10¹⁹ per cm³ at 300 K, up to 10¹⁹ at 600 K and up to 10²⁰ at 900 K, and the second set's often at heavier doping and lower temperature too. Those values hang on the overlap, and on giving electrons and holes the same relaxation time.", "The undoped values hang on the overlap, and the coefficient above all on the assumption that electrons and holes have the same relaxation time.", "A null Seebeck coefficient at one doping is where the Fermi level would lie over 0.5 eV beyond the overlap, which wasn't calculated.", "The highest power factor is sought among the dopings of 10¹⁷ to 10²¹ per cm³ that give the coefficient the carriers' own sign, and leave the Fermi level within 0.5 eV of the overlap. At 900 K it is still rising at one of those limits. At 300, 600 and 900 K its coefficient is under 100 μV/K in size, so the carriers' own conduction of heat would leave a poor thermoelectric.", "The remaining notes are on the crystal's structure and ground state.", "The ground state's bands, in r²SCAN+rVV10, touch or overlap only slightly, and that functional can close a real gap."]}, "run_times": {"this_property": ["r²SCAN single point, 3 runs (6 atoms): from 7 s (75 k-points) to 17 s (726 k-points) on 4 vCPUs (AMD EPYC), summing to 33 s.", "r²SCAN single point with band energies, 2 runs (6 atoms, 324 k-points): 11 s (bands at 8 k-points) and 20 s (bands at 114 k-points) on 4 vCPUs (AMD EPYC).", "r²SCAN single point with band energies (6 atoms, 324 k-points, bands at 330 k-points): 9 s on 16 vCPUs (AMD EPYC).", "r²SCAN+SOC single point with band energies, 7 runs (6 atoms, 405 k-points): from 11 s (bands at 30 k-points) to 49 s (bands at 79 k-points) on 16 vCPUs, summing to 3.0 min.", "Gaussian-process model of a hybrid's correction to the bands, 3 runs: 1 s each on 4 vCPUs, summing to 3 s.", "HSE06+SOC single point with band energies, 2 runs (6 atoms, 32 k-points, light settings): 7.4 min (bands at 14 k-points) and 9.2 min (bands at 18 k-points) on 16 vCPUs (AMD EPYC).", "BoltzTraP2, band interpolation and Boltzmann transport, 4 runs (6 atoms, 6 bands): from 17 s to 27 s (both of those: 289 irreducible k-points) on 4 vCPUs (AMD EPYC), summing to 95 s.", "BoltzTraP2, band interpolation and search for valleys (6 atoms, 6 bands, 136 irreducible k-points): 12 s on 4 vCPUs (AMD EPYC).", "Together these used 5.4 vCPU-hours."]}}